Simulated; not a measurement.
{"formula": "Ba2CaBi2CuF14", "space_group": "C2/c", "property": "electric field gradients and quadrupole couplings", "method": {"name": "r²SCAN+U (U = 3 eV on Cu)", "program": "dft", "known_error": "In our tests on 74 crystals, none a known magnet or with a U, 83 quadrupole couplings lay typically 10% from the measured ones, but small ones can be far off, and in four salts with nearly degenerate d orbitals Fe's Mössbauer splittings were mostly 1.6 to 3 times too large."}, "notes": ["The gradients are for atoms at rest. Vzz is the tensor's principal value of largest size. A coupling is the size of eQVzz/h, for the isotope's tabulated quadrupole moment Q (Stone, IAEA, INDC(NDS)-0833, 2021, and for Bi arXiv:2503.19488). A site's number counts its element's sites in the structure's order. The gradients are calculated with harder PAW data than usual, which can change the gradients at elements other than Bi by about a tenth.", "Spin–orbit coupling is left out, which can move the gradients at and beside Bi. In our tests it moved some heavy elements' by next to nothing, and Bi's in Bi₂Se₃ by over half.", "The gradients are those of the magnetic state, whose order, uneven filling of the orbitals or slight distortion can give a site a gradient or an asymmetry that the structure's symmetry forbids. Where it makes a site's atoms differ, the largest is given. An NQR line leaves out the hyperfine field of that order, which would split it.", "The remaining notes are on the crystal's structure and ground state.", "In our tests on five chlorides and bromides, the gap in r²SCAN with a U was up to 1.5 eV too narrow. We have tested no fluoride, whose gap may be several eV too narrow.", "r²SCAN+U can choose the wrong magnetic order, or give one to a crystal that really has none.", "Where Cu is beyond divalent, the gap and the moments can be false: r²SCAN with a U gave both to LaCuO₃, whose films are paramagnetic metals (Wang et al., arXiv:2504.07369, 2025)."], "caution": "Some of these results are doubtful; see the notes after them.", "structure": {"cell": {"a": 13.957, "b": 5.417, "c": 16.542, "beta": 91.65}, "sites": [["Ba", "8f", 0.1884, 0.4192, 0.3832], ["Ca", "4e", 0, 0.968, 0.25], ["Bi", "8f", 0.0984, 0.4786, 0.1209], ["Cu", "4a", 0, 0, 0], ["F", "8f", 0.0204, 0.1214, 0.3877], ["F", "8f", 0.0362, 0.3589, 0.8274], ["F", "8f", 0.0705, 0.2934, 0.9844], ["F", "8f", 0.1172, 0.2648, 0.2378], ["F", "8f", 0.1425, 0.215, 0.5301], ["F", "8f", 0.1506, 0.2161, 0.6961], ["F", "8f", 0.2461, 0.1016, 0.8886]], "relaxed_in": "r²SCAN+U (U = 3 eV on Cu)", "starting_structure": "a calculated one from the Alexandria database"}, "values": {"sites": {"Ba": {"Vzz_1e21_V_per_m2": -8.18, "asymmetry": 0.18, "isotope": "137Ba", "quadrupole_coupling_size_MHz": 46.7, "highest_NQR_line_MHz": 23.5}, "Ca": {"Vzz_1e21_V_per_m2": -2.62, "asymmetry": 0.36, "isotope": "43Ca", "quadrupole_coupling_size_MHz": 2.58, "highest_NQR_line_MHz": 0.546}, "Bi": {"Vzz_1e21_V_per_m2": 14.0, "asymmetry": 0.57, "Vzz_axis": "at 79° to its shortest bond (to F)", "isotope": "209Bi", "quadrupole_coupling_size_MHz": 143, "highest_NQR_line_MHz": 23.1}, "Cu": {"Vzz_1e21_V_per_m2": -22.0, "asymmetry": 0.58, "isotope": "63Cu", "quadrupole_coupling_size_MHz": 117, "highest_NQR_line_MHz": 61.7}, "F1": {"Vzz_1e21_V_per_m2": 6.02, "asymmetry": 0.11}, "F2": {"Vzz_1e21_V_per_m2": 5.1, "asymmetry": 0.88}, "F3": {"Vzz_1e21_V_per_m2": 8.52, "asymmetry": 0.23}, "F4": {"Vzz_1e21_V_per_m2": 5.88, "asymmetry": 0.56}, "F5": {"Vzz_1e21_V_per_m2": -2.95, "asymmetry": 0.94}, "F6": {"Vzz_1e21_V_per_m2": 6.05, "asymmetry": 0.43}, "F7": {"Vzz_1e21_V_per_m2": 4.78, "asymmetry": 0.68}}}, "ground_state": {"method": "r²SCAN+U", "program": "dft", "energy_above_hull_meV_per_atom": 54, "magnetic_order": "ferromagnetic", "kind_of_order_is_decided_in_this_method": false}, "notes_on_the_results": {"notes": ["By Löwdin's projections, Bi's p orbital along the axis of Vzz holds 0.41 electrons, and the two across it 0.44 each on average. These counts move charge from anions to cations, so they compare only between sites with like neighbours, and to about 0.03 electron. In our tests an imbalance of under 0.2 electron followed the gradient poorly.", "Where the asymmetry is near 1, Vzz's sign and axis say little.", "The remaining notes are on the crystal's structure and ground state.", "The magnetic order is undecided, since the lowest states are too close to rank with confidence.", "The electrons with a U may settle in several states, and this is the lowest that a search found in this cell."]}, "run_times": {"this_property": ["r²SCAN+U single point with electric field gradients (40 atoms, 80 k-points, spin-polarised, 800 eV cutoff): 7.9 min on 16 vCPUs (AMD EPYC).", "r²SCAN+U single point (40 atoms, 80 k-points, spin-polarised): 2.3 min on 16 vCPUs (AMD EPYC).", "Together these used 2.7 vCPU-hours."]}}